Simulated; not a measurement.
{"title": "A matched pair for the selective deposition of Mo: Mo(MeCp)(CO)₂(NO), with no inhibitor, on TiSi₂(001) and on SiO₂", "precursor": "Mo(MeCp)(CO)₂(NO) [dicarbonyl(methylcyclopentadienyl)(nitrosyl)molybdenum]", "co-reactant": "H₂ [hydrogen]", "series": ["Selective deposition: Mo(MeCp)(CO)₂(NO) [dicarbonyl(methylcyclopentadienyl)(nitrosyl)molybdenum], with no inhibitor, on two surfaces. The first is each member in turn, and the second is amorphous SiO₂ with 4.1 OH per nm²", "Selective deposition: each precursor, with no inhibitor, on two surfaces. The first is bare C54-TiSi₂(001), and the second is amorphous SiO₂ with 4.1 OH per nm²"], "method": "Plane-wave PAW DFT, on periodic slabs. Learned potentials quenched any glass and proposed the poses and paths, and r²SCAN+rVV10 refined the lowest, so it gives the structures, bond lengths and charges. The other functionals' energies are single points on those structures, with hybrids only where the slab has a gap. A lower pose or path may exist, and only a few sorts of first reaction were searched.", "known_errors": "Such calculations failed our test of whether they predict a measured selectivity. A kinetic rule, which we fixed beforehand, turned their energies into a call of growth on one surface, on the other, or with no selectivity. It was right for 22 of 50 published cases (44%), where always saying “no selectivity” is right for 25. Of the 25 selective cases it got 6 and had 3 backwards, and it called 9 of the other 25 selective. Where all the functionals agreed it was right for 19 of 38. On 24 further cases it got 11, as does that same guess. This tests the slabs, the energies and that rule together, and says nothing of any one energy's accuracy. The simpler comparisons of rates that are given here weren't tested themselves, and neither they nor the methods' agreement should be read as a forecast of whether or where a film grows. Each surface is one small, ideal patch, which is taken to stay as it is. A rate is that of the most reactive site that was found, however scarce, so a face with few such sites can seem as reactive as one with many. Steps, grain boundaries, dirt, later reactions, the precursor's decomposition in the gas and the growth of nuclei are left out, so a ratio of first steps' rates isn't a film's selectivity. This method's transition states missed our check against measurements: r²SCAN+rVV10 put 18 of 19, mostly of small molecules on silicon and metals, lower against the gas than experiments do, and was off by 0.38 eV on average (76% of their mean size, or 3.7 decades in a rate at 250 °C), and rev-vdW-DF2 by 0.30 eV (59%). A second check judged r²SCAN+rVV10's mean errors by pass marks that we fixed beforehand. Its measurements are mostly of small molecules, and its desorptions mostly of weakly bound ones, near 200 K. The 55 free-energy barriers to desorption from metals were 22% off, mostly too high, which passes, but is no better than guessing one value for all (rev-vdW-DF2 was 30% off, mostly too low, and misses). Without Au and Ag r²SCAN+rVV10's error is 32%, which would miss. The 31 on bare oxides and graphite were 18% off, which passes (rev-vdW-DF2 was 29% off, and misses). The 20 prefactors of desorption were 1.5 decades off, mostly too high, which only just passes, but is no better than guessing one value for all. The 16 free-energy barriers to a first reaction on metals were 26% off, mostly too low, which misses (rev-vdW-DF2 was 26% off, mostly too low, and misses). The 14 free-energy barriers to a layer's decomposition on metals were 51% off, mostly too high, which misses, and is no better than guessing one value for all (rev-vdW-DF2 was 50% off, and misses). The worst was four times too high, in a perfect layer that left its fragments no free site, and 3 more layers gave no value. The 10 chances that a precursor reacts at a collision were 4.2 decades off, too high in 8, which misses, and is no better than guessing one value for all (rev-vdW-DF2 was 4.0 decades off, too high in 8, and misses). About half of those references are our estimates from the dose that saturates a face, whereas the calculation is for its best site. The 12 chances that H₂ or CH₄ reacts at a collision with a metal were 1.6 decades off, too high in 12, which passes (rev-vdW-DF2 was 1.0 decades off, too high in 10, and passes). The 43 full layers' densities were 27% off, which misses. On metals the outcome was right for 42 of 43 molecules that react on heating, and 18 of 27 that leave whole, which misses. Another 5 of its slowest cases hadn't ended. No rate was checked for a precursor of Mo, Ru or Hf, on a native oxide, or for any precursor on a layer. The TiSi₂(001) slab isn't in its lowest form. The values here count from the slab as it was prepared, unless they say otherwise. We didn't test whether a state has taken a lower form. The SiO₂ slab isn't in its lowest form. The values here count from the slab as it was prepared, unless they say otherwise.", "definitions": "Energies are electronic ones, in eV, with no zero-point term. A binding energy, a top and a reaction energy count from the surface and the molecule apart, and are negative where they lie lower. A reaction's top is its highest saddle, or what stands in for one, and its products may lie higher still. Its barrier is that top above the whole molecule's bound state, as it's given. No barrier was searched between that state and the gas or a path's start, so the desorption barrier is taken as the binding's size. A reaction's values are those of the site where its path was followed, and its product may lie lower at another. A table of the fastest reaction's rates takes each method's own fastest at each temperature. A star marks what is bound to the surface, and ·H a molecule or ligand that has taken up a hydrogen.", "rates": {"about": "Rates are by transition-state theory, from each named method's energies on r²SCAN+rVV10's structures, with a value for each temperature. The spread is the range of the methods' logarithms. rev-vdW-DF2 and optB88-vdW are close kin, so their agreement shows little. Gases are ideal, with their translation, rigid rotation, symmetry number and spin. Calculated vibrations are r²SCAN+rVV10's harmonic ones, of the whole molecule and of the surface's light atoms that it engages. A small imaginary one counts as real, and any under 50 cm⁻¹ is raised to that. Estimated vibrations come from a rule of ours, which turns a gas's rigid motions into soft vibrations and is fitted to calculated ones, so their prefactors are only typical ones. On 919 calculated states, most of them outside that fit, it misses the free energy's thermal part by 12% on average (about 13-fold in a rate at 280 °C), and by far more with bulky ligands, so it's shifted to match a like calculated state where there is one. Where H₂ meets a precursor's fragment, the estimate for a top or an added product is instead the median of the like calculated ones, which misses those by 7% on average. Every site is taken to cover 0.2 nm², to match the calculated one, to ignore its neighbours and to trap each molecule that strikes it while it's empty. Desorption follows from that by detailed balance. “At once” marks a constant over kT/h, about 10¹³ s⁻¹, where this theory fails and no spread is given. A reaction's rate is how fast an unreacted site is converted for good, if that were its only reaction. A product can fall back until its by-product leaves, or until a further step uses it up, which is assumed to take a second. Only the time that a site spends unreacted is counted, so a rate can exceed that step's. An H atom that splits off an arriving molecule on a metal is assumed not to return. The rate includes the wait for a molecule, so it can't exceed the collisions, and methods that all reach that limit may still differ on the barrier. Tunnelling, other conformers and a weakly bound molecule's free gliding are left out, so the spread isn't the whole error. These are single steps on an ideal face, and not rates of growth.", "celsius": [150, 250, 350], "pressures_Pa": {"precursor": 10, "co-reactant": 100}}, "surfaces": {"TiSi₂(001)": {"is": "bare C54-TiSi₂(001)", "note": "This four-layer slab takes a slight (2×1) distortion, which is calculated and not a measured one.", "work_function_eV": {"r²SCAN+rVV10": 3.84}}, "SiO₂": {"is": "amorphous SiO₂ with 4.1 OH per nm²", "note": "This is one patch of 1.5 nm² of one glass, whose sites differ from each other and from other patches'. It has strained small rings, and hollows about 5 Å deep.", "slab's_band_edges_from_the_vacuum_eV": {"r²SCAN+rVV10": {"highest_filled": -8.15, "lowest_empty": -1.93}, "HSE06-D3(BJ)": {"highest_filled": -9.09, "lowest_empty": -1.75}}}}, "precursor_on_the_clean_surfaces": {"TiSi₂(001)": {"cell": "1.57 nm², 96 atoms before the gas, 3×3 k-points and 540 eV", "doubts": ["Some of these results are doubtful; see the notes after them."], "whole_molecule": {"held_by": "3 bonds between its O and the face's Ti, 1 bond between its N and the face's Si, 1 bond between its Mo and the face's Si, 1 bond between its N and the face's Ti, 1 bond between its O and the face's Si, 2 bonds between its C and the face's Si and 2 bonds between its C and the face's Ti", "shortest_distances_Å": {"its O to the face's Ti": 1.89, "its N to the face's Si": 1.79, "its Mo to the face's Si": 2.52}, "its_most_stretched_bond": "N–O, by 26%", "bader_charge_of_the_bound_molecule_e": -3.94, "binding_energy_eV": {"r²SCAN+rVV10": -4.6, "rev-vdW-DF2": -4.21, "optB88-vdW": -4.21, "spread": "0.39 eV (8%)"}, "vibrations": "calculated", "desorption": {"log10_prefactor_per_second_at_250_C": 22.2, "log10_rate_constant_per_second": {"r²SCAN+rVV10": [-32.5, -22.0, -14.9], "rev-vdW-DF2": [-27.9, -18.3, -11.8], "optB88-vdW": [-27.9, -18.3, -11.8], "spread": [4.6, 3.7, 3.1]}}}, "fastest_reaction_by_r²SCAN+rVV10_at_250_C": {"equation": "Mo(MeCp)(CO)₂(NO) → O* + C₈H₇MoNO₂*", "doubts": ["Some of these results are doubtful; see the notes after them."], "sort": "scission of its N–O bond", "lengths_at_its_top_Å": {"N–O, parting": 1.73}, "bader_charge_of_the_gas's_atoms_at_its_end_e": -5.77, "barrier_eV": {"r²SCAN+rVV10": 0.16, "rev-vdW-DF2": 0.13, "optB88-vdW": 0.09, "spread": "0.07 eV (44%)"}, "top_eV": {"r²SCAN+rVV10": -4.44, "rev-vdW-DF2": -4.08, "optB88-vdW": -4.13, "spread": "0.36 eV (8%)"}, "reaction_energy_eV": {"r²SCAN+rVV10": -7.33, "rev-vdW-DF2": -6.78, "optB88-vdW": -6.89, "spread": "0.55 eV (8%)"}, "vibrations": "calculated", "log10_prefactor_per_second_at_250_C": 12.9, "notes_on_the_results": {"doubts": ["Its reaction energy is that of a lower form of the product, to which no way was calculated."]}}, "log10_rate_of_the_fastest_reaction_per_site_per_second": {"r²SCAN+rVV10": [4.2, 4.2, 4.1], "rev-vdW-DF2": [4.2, 4.2, 4.1], "optB88-vdW": [4.2, 4.2, 4.1], "spread": [0.0, 0.0, 0.0]}, "other_reactions": [{"equation": "Mo(MeCp)(CO)₂(NO) → Mo(MeCp)(CO)₂* + NO*", "no_result": "DFT followed it, but its top, its product or its rate was unsound, so its values are left out. As calculated it wasn't clearly faster than those that are given, though it might be."}], "notes_on_the_results": {"doubts": ["The bound molecule has a bond far longer than in the gas (N–O, by 26%), so it's only loosely called whole."]}}, "SiO₂": {"cell": "1.45 nm², 101 atoms before the gas, 1×1 k-points and 540 eV", "doubts": ["Some of these results are doubtful; see the notes after them."], "whole_molecule": {"held_by": "2 hydrogen bonds between its O and the face's H", "shortest_distances_Å": {"its O to the face's H": 1.76}, "its_most_stretched_bond": "N–O, by 3%", "bader_charge_of_the_bound_molecule_e": 0.03, "binding_energy_eV": {"r²SCAN+rVV10": -1.17, "rev-vdW-DF2": -1.04, "optB88-vdW": -1.4, "HSE06-D3(BJ)": -1.32, "ωB97M-V": -1.34, "spread": "0.36 eV (31%)"}, "vibrations": "calculated", "desorption": {"log10_prefactor_per_second_at_250_C": 19.3, "log10_rate_constant_per_second": {"r²SCAN+rVV10": [6.5, 9.0, 10.6], "rev-vdW-DF2": [8.1, 10.2, 11.7], "optB88-vdW": [3.7, 6.7, 8.7], "HSE06-D3(BJ)": [4.7, 7.5, 9.4], "ωB97M-V": [4.5, 7.3, 9.2], "spread": [4.4, 3.5, 3.0]}}}, "fastest_reaction_by_r²SCAN+rVV10_at_250_C": {"equation": "O–H* + Mo(MeCp)(CO)₂(NO) → O–Mo(CO)₂(NO)* + MeCpH", "sort": "exchange of its MeCp with the face's O–H", "lengths_at_its_top_Å": {"O–H, parting": 0.98, "H–C, forming": 1.93, "Mo–O, forming": 2.52}, "barrier_eV": {"r²SCAN+rVV10": 1.79, "rev-vdW-DF2": 1.82, "optB88-vdW": 1.83, "HSE06-D3(BJ)": 1.87, "ωB97M-V": 2.08, "spread": "0.29 eV (16%)"}, "top_eV": {"r²SCAN+rVV10": 0.62, "rev-vdW-DF2": 0.78, "optB88-vdW": 0.43, "HSE06-D3(BJ)": 0.54, "ωB97M-V": 0.74, "spread": "0.35 eV (56%)"}, "reaction_energy_with_the_by_product_in_the_gas_eV": {"r²SCAN+rVV10": 0.56, "rev-vdW-DF2": 0.67, "optB88-vdW": 0.36, "HSE06-D3(BJ)": 0.55, "ωB97M-V": 0.63, "spread": "0.31 eV (55%)"}, "desorption_barrier_of_the_by_product_eV": {"r²SCAN+rVV10": 1.0, "rev-vdW-DF2": 0.9, "optB88-vdW": 1.02, "HSE06-D3(BJ)": 0.94, "ωB97M-V": 1.04, "spread": "0.14 eV (14%)"}, "vibrations": "calculated", "log10_prefactor_per_second_at_250_C": 14.2}, "log10_rate_of_the_fastest_reaction_per_site_per_second": {"r²SCAN+rVV10": [-9.2, -7.7, -6.6], "rev-vdW-DF2": [-11.1, -9.2, -7.9], "optB88-vdW": [-7.5, -5.8, -5.0], "HSE06-D3(BJ)": [-8.4, -6.9, -6.0], "ωB97M-V": [-8.6, -7.2, -6.3], "spread": [3.6, 3.4, 2.9]}, "other_reactions": [{"equation": "Mo(MeCp)(CO)₂(NO) → Mo(MeCp)(CO)(NO)* + CO", "doubts": ["Some of these results are doubtful; see the notes after them."], "r²SCAN+rVV10": {"top_eV": 0.8, "reaction_energy_with_the_by_product_in_the_gas_eV": 0.7}, "notes_on_the_results": {"doubts": ["Another proposed path, which might be lower, came to nothing in DFT."]}}], "notes_on_the_results": {"doubts": ["D3's coefficients for Mo switch near these structures, by a step of about 0.09 eV for each such atom, so HSE06-D3(BJ)'s values are less sure."]}}}, "co_reactant_on_the_clean_surface": {"TiSi₂(001)": {"cell": "1.57 nm², 96 atoms before the gas, 3×3 k-points and 510 eV", "whole_molecule": {"held_by": "no bond or hydrogen bond, going by distances", "shortest_distances_Å": {"its H to the face's Ti": 2.03}, "its_most_stretched_bond": "H–H, by 6%", "bader_charge_of_the_bound_molecule_e": -0.09, "binding_energy_eV": {"r²SCAN+rVV10": -0.43, "rev-vdW-DF2": -0.39, "optB88-vdW": -0.37, "spread": "0.06 eV (14%)"}, "vibrations": "calculated", "desorption": {"log10_prefactor_per_second_at_250_C": 14.7, "log10_rate_constant_per_second": {"r²SCAN+rVV10": [10.8, 11.5, 12.0], "rev-vdW-DF2": [11.2, 11.9, 12.3], "optB88-vdW": [11.5, 12.1, 12.5], "spread": [0.7, 0.6, 0.5]}}}, "fastest_reaction_by_r²SCAN+rVV10_at_250_C": {"equation": "H₂ → H* + H*", "doubts": ["Some of these results are doubtful; see the notes after them."], "sort": "scission of its H–H bond", "lengths_at_its_top_Å": {"H–H, parting": 1.29}, "bader_charge_of_the_gas's_atoms_at_its_end_e": -1.39, "barrier_eV": {"r²SCAN+rVV10": 0.38, "rev-vdW-DF2": 0.41, "optB88-vdW": 0.44, "spread": "0.06 eV (16%)"}, "top_eV": {"r²SCAN+rVV10": -0.05, "rev-vdW-DF2": 0.02, "optB88-vdW": 0.07, "spread": "0.12 eV"}, "reaction_energy_eV": {"r²SCAN+rVV10": -0.54, "rev-vdW-DF2": -0.45, "optB88-vdW": -0.41, "spread": "0.13 eV (24%)"}, "vibrations": "calculated", "log10_prefactor_per_second_at_250_C": 12.5, "notes_on_the_results": {"doubts": ["By r²SCAN+rVV10 at 250 °C its H could return within a second, so its rate holds only if that H is carried off."]}}, "log10_rate_of_the_fastest_reaction_per_site_per_second": {"r²SCAN+rVV10": [4.7, 4.5, 4.4], "rev-vdW-DF2": [3.8, 3.8, 3.8], "optB88-vdW": [3.2, 3.3, 3.4], "spread": [1.5, 1.2, 1.0]}}}, "co_reactant_on_what_the_precursor_leaves_at_250_C": {"SiO₂": {"the_fragment": "It's the product of O–H* + Mo(MeCp)(CO)₂(NO) → O–Mo(CO)₂(NO)* + MeCpH. The fragment is taken as given. By r²SCAN+rVV10 at 250 °C and 10 Pa it forms at 10^-7.7 s⁻¹ for each site. An atom that is called the face's may be the fragment's.", "cell": "1.45 nm², 107 atoms before the gas, 1×1 k-points and 540 eV", "whole_molecule": {"held_by": "no bond or hydrogen bond, going by distances", "shortest_distances_Å": {"its H to the face's Mo": 2.08}, "its_most_stretched_bond": "H–H, by 4%", "bader_charge_of_the_bound_molecule_e": 0.01, "binding_energy_eV": {"r²SCAN+rVV10": -0.31, "rev-vdW-DF2": -0.26, "optB88-vdW": -0.26, "HSE06-D3(BJ)": -0.32, "ωB97M-V": -0.34, "spread": "0.08 eV (26%)"}, "vibrations": "calculated", "desorption": {"log10_prefactor_per_second_at_250_C": 14.9, "log10_rate_constant_per_second": {"r²SCAN+rVV10": [12.5, 12.9, "at once"], "rev-vdW-DF2": ["at once", "at once", "at once"], "optB88-vdW": ["at once", "at once", "at once"], "HSE06-D3(BJ)": [12.4, 12.9, "at once"], "ωB97M-V": [12.1, 12.6, 13.0]}}}, "fastest_reaction_by_r²SCAN+rVV10_at_250_C": {"equation": "Mo(CO)₂(NO)* + H₂ → Mo(CO)(NO)(H₂)* + CO", "doubts": ["Some of these results are doubtful; see the notes after them."], "sort": "displacement of the fragment's CO", "lengths_at_its_top_Å": {"Mo–C, parting": 3.67, "Mo–H, forming": 1.73}, "barrier_eV": {"r²SCAN+rVV10": 1.64, "rev-vdW-DF2": 1.67, "optB88-vdW": 1.64, "HSE06-D3(BJ)": 1.52, "ωB97M-V": 1.22, "spread": "0.45 eV (27%)"}, "top_eV": {"r²SCAN+rVV10": 1.33, "rev-vdW-DF2": 1.42, "optB88-vdW": 1.38, "HSE06-D3(BJ)": 1.2, "ωB97M-V": 0.88, "spread": "0.54 eV (41%)"}, "reaction_energy_with_the_by_product_in_the_gas_eV": {"r²SCAN+rVV10": 1.46, "rev-vdW-DF2": 1.47, "optB88-vdW": 1.54, "HSE06-D3(BJ)": 1.33, "ωB97M-V": 1.03, "spread": "0.51 eV (35%)"}, "desorption_barrier_of_the_by_product_eV": {"r²SCAN+rVV10": 0.33, "rev-vdW-DF2": 0.28, "optB88-vdW": 0.38, "HSE06-D3(BJ)": 0.2, "ωB97M-V": 0.29, "spread": "0.18 eV (55%)"}, "vibrations": "calculated", "log10_prefactor_per_second_at_250_C": 13.2, "notes_on_the_results": {"doubts": ["Its saddle is very loose, or another motion's."]}}, "log10_rate_of_the_fastest_reaction_per_site_per_second": {"r²SCAN+rVV10": [-12.1, -8.9, -6.8], "rev-vdW-DF2": [-13.1, -9.7, -7.5], "optB88-vdW": [-12.6, -9.4, -7.2], "HSE06-D3(BJ)": [-10.6, -7.7, -5.8], "ωB97M-V": [-6.7, -4.6, -3.2], "spread": [6.4, 5.1, 4.3]}, "other_reactions": [{"equation": "Mo(CO)₂(NO)* + H₂ → MoH(CO)₂(NO)* + H*, with that H on an atom that held the fragment", "r²SCAN+rVV10": {"top_eV": 0.67, "reaction_energy_eV": 0.55}, "notes_on_the_results": {"doubts": ["At 250 °C its product mostly falls back."]}}]}}, "comparison": {"about": "These are calculated steps on ideal slabs, and no forecast of whether or where a film grows, even where the methods agree. A rule that we built on such steps called 22 of 50 published cases of selective deposition rightly (44%), where always saying “no selectivity” gets 25. What follows comes from the same states as the rates above. The precursor's uptake is how often an empty site gains it for at least a second. Where the bound molecule stays that long, every collision is assumed to count, less any that a calculated saddle before that state turns back. Otherwise it's the collisions times the chance of its likeliest reaction that leaves its central atom there. It has a range where a product can fall back or carry that atom off, or where the whole molecule, if it ignored its neighbours, would fill most sites but leaves within a second, as the further step that uses that state up takes a second or no time. Where r²SCAN+rVV10 has a by-product leave within that second, its calculated exit is the further step, and gives no range.", "log10_of_the_precursor's_uptake_on_TiSi₂(001)_over_that_on_SiO₂": {"r²SCAN+rVV10": [13.4, 11.8, 10.7], "rev-vdW-DF2": [15.3, 13.4, 12.0], "optB88-vdW": ["0.0 to 11.1", 9.9, 9.1], "spread": [15.3, 3.5, 2.9]}, "at_250_C": "By r²SCAN+rVV10, on TiSi₂(001) the precursor binds by 4.6 eV and stays, and is assumed to be taken up at every collision, which is an upper limit, as any barrier on its way in is left out. On TiSi₂(001) its bound state already has a bond far longer than in the gas, and so is partly reacted. On SiO₂ the precursor is taken up by reacting (O–H* + Mo(MeCp)(CO)₂(NO) → O–Mo(CO)₂(NO)* + MeCpH), at about 10^-8 s⁻¹. Its calculated uptake is at least tenfold faster on TiSi₂(001) by all 3 methods."}, "run_times": {"about": "Measured hours of all the calculations that this pair draws on, most of which other records share. A card is a GPU.", "programs": ["dft", "dft", "PET-MAD-S 1.6.0", "dft-python", "simple-dftd3 1.7"], "r²SCAN+rVV10": {"core_hours": 1359.42}, "rev-vdW-DF2": {"core_hours": 37.47}, "optB88-vdW": {"core_hours": 68.0}, "HSE06-D3(BJ)": {"core_hours": 53.0, "card_hours": 0.01}, "ωB97M-V": {"core_hours": 202.15, "card_hours": 0.01}, "searches, and other runs": {"core_hours": 266.84, "card_hours": 0.11}}}